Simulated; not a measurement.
{"formula": "Na2HgPdF8", "space_group": "P2/m", "property": "spin–orbit splittings at the band edges", "method": {"name": "r²SCAN with spin–orbit coupling", "program": "dft", "known_error": "In our tests on 11 semiconductors with no atom heavier than tellurium, r²SCAN's split-off energies were typically 5% under the measured ones (in Carrier and Wei, arXiv:cond-mat/0403409), while its gaps are usually too narrow, and its spin splittings have had only one test against measurement (Sakano et al., arXiv:1205.3005)."}, "notes": ["The bands, and so the gap, were made self-consistent with spin–orbit coupling, with no atom moved.", "The crystal has an inversion, which with time reversal keeps every level twofold, so no band's spins are split.", "Coordinates of k are in the reciprocal axes of the conventional cell.", "The remaining notes are on the crystal's structure and ground state.", "In our tests on compounds of Rh, Ir, Pd, Pt or Au with oxygen or a halogen, the gap in r²SCAN was typically 30 to 50% narrower than HSE06's, which may itself be too wide."], "values": {"r²SCAN_gap_without_the_coupling_eV": 2.21, "r²SCAN_gap_with_the_coupling_eV": 2.17, "valence_top_at": "zone-boundary point k = (0, 0, 0.5)", "conduction_bottom_at": "near k = (0.14, 0.5, −0.39)", "valence_spin_splitting_meV": 0, "valence_spin_splitting_coefficient_α_eV_Å": 0, "conduction_spin_splitting_meV": 0, "conduction_spin_splitting_coefficient_α_eV_Å": 0}, "structure": {"cell": {"a": 4.926, "b": 7.209, "c": 4.905, "beta": 93.05}, "sites": [["Na", "2i", 0, 0.258, 0], ["Hg", "1g", 0.5, 0, 0.5], ["Pd", "1h", 0.5, 0.5, 0.5], ["F", "2m", 0.1913, 0, 0.2085], ["F", "2n", 0.1978, 0.5, 0.2388], ["F", "4o", 0.3339, 0.3061, 0.7011]], "relaxed_in": "r²SCAN", "starting_structure": "a calculated one from the Alexandria database"}, "ground_state": {"method": "r²SCAN", "program": "dft", "energy_above_hull_meV_per_atom": 22, "magnetic_order": "none"}, "notes_on_the_results": {"notes": ["Without the coupling, neither edge is a threefold level that lies clear of the other bands, so no split-off energy is given."]}, "run_times": {"this_property": ["r²SCAN+SOC single point with band energies (12 atoms, 60 k-points, with a search for the band edges over many further k-points): 12 s on 16 vCPUs (AMD EPYC)."]}}